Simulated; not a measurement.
{"formula": "LiGdF4", "space_group": "I4_1/a", "property": "the elastic constants, and the bulk, shear and Young's moduli", "method": {"name": "small strains, starting from the crystal as relaxed in optB86b-vdW", "program": "VASP 6.6.1", "run_in": "optB86b-vdW", "as_run": ["VASP strained the relaxed crystal, in optB86b-vdW."], "in_general": "The cell is strained slightly along each independent direction, its atoms are relaxed, and the elastic constants are read from the stresses, in the ground state's own method and magnetic order. The moduli are Hill's means for a dense polycrystal at 0 K. They say how a perfect crystal gives at first, and nothing of when it yields or breaks. Our DFT code, VASP or ABINIT gives the forces and stresses, and our own scripts fit the constants to them. Outside our DFT code they also relax the atoms, and they correct VASP's stress for its cutoff."}, "notes": ["VASP strained the relaxed crystal, in optB86b-vdW."], "values": {"bulk_modulus_in_GPa": 80, "shear_modulus_in_GPa": 30, "Young's_modulus_in_GPa": 81}, "structure": {"origin_choice": 2, "cell": {"a": 5.227, "c": 10.981}, "sites": [["Li", "4a", 0, 0.25, 0.125], ["Gd", "4b", 0, 0.25, 0.625], ["F", "16f", 0.1618, 0.0281, 0.7942]], "relaxed_in": "optB86b-vdW", "starting_structure": "a calculated one, made by putting other elements into a structure from the Materials Project or the Crystallography Open Database and relaxing it with the learned potential PET-OMat"}, "notes_on_the_results": {"notes": ["Elastic constants in GPa (atoms relaxed under strains of about 1%, x along a and y in the plane of a and b): C₁₁ = 113, C₁₂ = 54.3, C₁₃ = 61.4, C₃₃ = 153, C₄₄ = 36.2, C₆₆ = 23.3, C₁₆ = 11.7.", "A polycrystal, by Hill's mean: bulk modulus 80.4 GPa, shear modulus 30.3 GPa, Young's modulus 80.8 GPa, Poisson's ratio 0.33."]}, "run_times": {"this_calculation": ["The learned potential PET-OMat, finite-difference Hessian to precondition DFT's relaxation, 5 runs (12 atoms): 8 to 9 s each on 4 vCPUs (Intel Xeon), summing to 43 s.", "VASP, optB86b-vdW relaxation in a fixed cell for the elastic constants, 5 runs (12 atoms, 128 k-points, spin-polarised): from 4.2 min (2 steps) to 13 min (6 steps) on 16 vCPUs, summing to 46 min.", "Together these used 12 vCPU-hours."]}}